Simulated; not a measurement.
{"formula": "CaLa2YSb4", "space_group": "P2/m", "property": "electric field gradients and quadrupole couplings", "method": {"name": "r²SCAN+rVV10", "program": "dft", "known_error": "In our tests on 74 crystals, 83 quadrupole couplings of various elements lay typically 10% from the measured ones, and within 25% four times in five, though small ones can be far off."}, "notes": ["The gradients are for atoms at rest. Vzz is the tensor's principal value of largest size. A coupling is the size of eQVzz/h, for the isotope's tabulated quadrupole moment Q (Stone, IAEA, INDC(NDS)-0833, 2021). A site's number counts its element's sites in the structure's order.", "Spin–orbit coupling is left out, which can move the gradients at and beside Sb. In our tests it moved some heavy elements' by next to nothing, and Bi's in Bi₂Se₃ by over half."], "structure": {"cell": {"a": 7.755, "b": 4.545, "c": 7.906, "beta": 109.7}, "sites": [["Ca", "1a", 0, 0, 0], ["La", "1e", 0.5, 0.5, 0], ["La", "1g", 0.5, 0, 0.5], ["Y", "1f", 0, 0.5, 0.5], ["Sb", "2m", 0.2388, 0, 0.7421], ["Sb", "2n", 0.2419, 0.5, 0.2522]], "relaxed_in": "r²SCAN+rVV10", "starting_structure": "a calculated one from the Alexandria database"}, "values": {"sites": {"Ca": {"Vzz_1e21_V_per_m2": -0.06, "asymmetry": 0.77, "isotope": "43Ca", "quadrupole_coupling_size_MHz": 0.061, "highest_NQR_line_MHz": 0.012}, "La1": {"Vzz_1e21_V_per_m2": 1.06, "asymmetry": 0.34, "isotope": "139La", "quadrupole_coupling_size_MHz": 5.27, "highest_NQR_line_MHz": 1.12}, "La2": {"Vzz_1e21_V_per_m2": 1.21, "asymmetry": 0.22, "isotope": "139La", "quadrupole_coupling_size_MHz": 6.04, "highest_NQR_line_MHz": 1.29}, "Y": {"Vzz_1e21_V_per_m2": -0.4, "asymmetry": 0.36}, "Sb1": {"Vzz_1e21_V_per_m2": 1.18, "asymmetry": 0.59, "Vzz_axis": "at 59° to its shortest bond (to Y)", "isotope": "121Sb", "quadrupole_coupling_size_MHz": 15.5, "highest_NQR_line_MHz": 4.4}, "Sb2": {"Vzz_1e21_V_per_m2": 2.05, "asymmetry": 0.59, "Vzz_axis": "at 65° to its shortest bond (to Y)", "isotope": "121Sb", "quadrupole_coupling_size_MHz": 26.9, "highest_NQR_line_MHz": 7.61}}}, "ground_state": {"method": "r²SCAN+rVV10", "program": "dft", "energy_above_hull_meV_per_atom": 66, "magnetic_order": "none"}, "notes_on_the_results": {"notes": ["By Löwdin's projections, Sb1's p orbital along the axis of Vzz holds 1.31 electrons, and the two across it 1.32 each on average; Sb2's p orbital along the axis of Vzz holds 1.30 electrons, and the two across it 1.32 each on average. These counts move charge from anions to cations, so they compare only between sites with like neighbours, and to about 0.03 electron. In our tests an imbalance of under 0.2 electron followed the gradient poorly.", "At Ca, La1, La2 and Y, a coarser mesh of k-points may change the gradient by up to a quarter, or by 0.04 × 10²¹ V/m² where it is small."]}, "run_times": {"this_property": ["r²SCAN+rVV10 single point with electric field gradients, 2 runs (8 atoms): 14 s (686 k-points) and 42 s (1,458 k-points) on 16 vCPUs (AMD EPYC).", "r²SCAN+rVV10 single point (8 atoms, 336 k-points): 22 s on 16 vCPUs (AMD EPYC).", "Together these used 21 vCPU-minutes."]}}